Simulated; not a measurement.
{"formula": "Sr4Au3Al", "space_group": "Pmm2", "property": "Mössbauer parameters", "of": {"nucleus": "197Au"}, "method": {"name": "r²SCAN", "program": "dft", "known_error": "Those of linear gold(I) were 11 to 38% too small, and those of square-planar gold(III) up to 1.9 mm/s off, most of all where the measured one is near zero."}, "notes": ["Spin–orbit coupling is left out, which can move the gradients at and beside Au. In our tests it moved some heavy elements' by next to nothing, and Bi's in Bi₂Se₃ by over half.", "Where the asymmetry is near 1, the signs and Vzz's axis say little.", "The line was fitted to shifts from −1.47 to +2.45 mm/s, so one outside that range may be further off."], "structure": {"cell": {"a": 4.445, "b": 4.673, "c": 11.723}, "sites": [["Sr", "1a", 0, 0, 0], ["Sr", "1b", 0, 0.5, 0.2937], ["Sr", "1c", 0.5, 0, 0.5066], ["Sr", "1d", 0.5, 0.5, 0.7802], ["Au", "1a", 0, 0, 0.7188], ["Au", "1b", 0, 0.5, 0.5692], ["Au", "1c", 0.5, 0, 0.1987], ["Al", "1d", 0.5, 0.5, 0.0912]], "relaxed_in": "r²SCAN", "starting_structure": "a calculated one from the Alexandria database"}, "values": {"sites": {"Au1": {"isomer_shift_mm_per_s": null, "quadrupole_splitting_mm_per_s": 1.37, "Vzz_1e21_V_per_m2": 12.1, "asymmetry": 0.64, "Vzz_axis": "along a"}, "Au2": {"isomer_shift_mm_per_s": null, "quadrupole_splitting_mm_per_s": 1.37, "Vzz_1e21_V_per_m2": 11.5, "asymmetry": 0.86, "Vzz_axis": "along a"}, "Au3": {"isomer_shift_mm_per_s": null, "quadrupole_splitting_mm_per_s": -3.91, "Vzz_1e21_V_per_m2": -33.5, "asymmetry": 0.79, "Vzz_axis": "along b"}}}, "ground_state": {"method": "r²SCAN", "program": "dft", "energy_above_hull_meV_per_atom": 39, "magnetic_order": "none"}, "notes_on_the_results": {"notes": ["The parameters are for atoms at rest. Velocities are for the γ ray of 77.3 keV. The splitting has the sign of eQVzz, for the ground level's tabulated quadrupole moment Q of +547 mb (Stone, IAEA, INDC(NDS)-0833, 2021). A site's number counts its element's sites in the structure's order.", "At Au1 the isomer shift comes out as +6.39 mm/s.", "At Au2 the isomer shift comes out as +6.52 mm/s.", "At Au3 the isomer shift comes out as +5.83 mm/s.", "By Löwdin's projections in the DFT code, Au1's d orbitals hold 9.72 electrons, and dxy + dx²−y² − (dxz + dyz)/2 − dz² is 0.00, with z along the axis of Vzz; Au2's d orbitals hold 9.71 electrons, and dxy + dx²−y² − (dxz + dyz)/2 − dz² is 0.00, with z along the axis of Vzz; Au3's d orbitals hold 9.64 electrons, and dxy + dx²−y² − (dxz + dyz)/2 − dz² is +0.05, with z along the axis of Vzz. These counts move charge from anions to cations, so they compare only between sites with like neighbours, and to about 0.03 electron. A positive imbalance makes Vzz more positive, but uneven p orbitals, which aren't counted, often outweigh it.", "The isomer shift is against a source in Pt, from the density at the nucleus by a straight line that is fitted to the measured shifts of 12 sites. It misses those by nearly a fifth of their range, so the shift isn't given as a value."]}, "run_times": {"this_property": ["r²SCAN single point with electric field gradients (8 atoms, 1,560 k-points): 2.3 min on 4 vCPUs (Intel Xeon).", "r²SCAN single point with electric field gradients on a coarser k-mesh as a check (8 atoms, 792 k-points): 51 s on 4 vCPUs (Intel Xeon).", "r²SCAN single point (8 atoms, 336 k-points): 47 s on 4 vCPUs (AMD EPYC).", "Together these used 16 vCPU-minutes."]}}